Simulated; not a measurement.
{"formula": "TbHS", "space_group": "P-6m2", "property": "band gap", "method": {"name": "HSE06, without phonons or spin–orbit coupling", "program": "our DFT code", "known_error": "In our tests on six semiconductors with 4f electrons in the core, HSE06's gap was narrower than the measured one, mostly an edge of absorption, by 0.35 eV on average and by up to 0.6."}, "notes": ["Real 4f levels can lie within the gap, and absorb light below it.", "The remaining notes are on the crystal's structure and ground state.", "Tb is calculated as trivalent, with its 4f electrons held in the core, so their moment and levels are left out. Its PAW file is pslibrary's, regenerated with an added f projector that was set by agreement with VASP."], "values": {"band_gap_eV": 2.44, "gap_type": "indirect", "valence_top_at": "A", "conduction_bottom_at": "Γ", "least_direct_gap_eV": 3.04, "least_direct_gap_at": "A"}, "structure": {"cell": {"a": 3.757, "c": 3.756}, "sites": [["Tb", "1a", 0, 0, 0], ["H", "1c", "1/3", "2/3", 0], ["S", "1f", "2/3", "1/3", 0.5]], "relaxed_in": "r²SCAN", "starting_structure": "a calculated one from the Open Quantum Materials Database"}, "ground_state": {"method": "r²SCAN", "program": "our DFT code", "energy_above_hull_meV_per_atom": 0, "band_gap_eV": 2.14, "magnetic_order_without_4f_moments": "none"}, "run_times": {"this_property": ["Our DFT code, HSE06 single point (3 atoms, 6×6×6 k-mesh): 6 s on 16 vCPUs (Intel Xeon)."]}}